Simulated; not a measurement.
{"formula": "Sr4Pt3Ge", "space_group": "Pmm2", "property": "optical response and colour of a metal", "method": {"name": "r²SCAN", "program": "dft", "known_error": "In our tests on 21 metals, its reflectance near 633 nm missed the measured one by 4 percentage points in the median, but by 19 to 28 in copper, TiN and AuAl₂, and in an earlier test by 38 in VN."}, "notes": ["The spectrum is that of independent particles, without local fields or spin–orbit coupling. The free electrons' damping isn't calculated, but taken as 0.1 eV. The transitions between bands are smeared by 0.1 eV, and their lifetimes, which would smooth peaks and dips, are left out.", "A reflectance is a flat surface's at normal incidence, and the colour is that of its mirror reflection in daylight. They and ε are means over polarisations. The film is free-standing and has that mean ε, and the sunlight is AM1.5G. The sphere is far smaller than the wavelength, and a value for a range is a mean over photon energy. The dip is the lowest clear local minimum from 390 to 750 nm, and its place is only rough.", "The lowest plasmon is taken as the first energy at which ε₁ rises through zero with an ε₂ under 2, or under 5 if that zero is sharp. The strongest peak of energy loss can lie far higher."], "structure": {"cell": {"a": 4.464, "b": 4.487, "c": 11.067}, "sites": [["Sr", "1a", 0, 0, 0], ["Sr", "1b", 0, 0.5, 0.2959], ["Sr", "1c", 0.5, 0, 0.5064], ["Sr", "1d", 0.5, 0.5, 0.779], ["Pt", "1a", 0, 0, 0.7176], ["Pt", "1b", 0, 0.5, 0.5736], ["Pt", "1c", 0.5, 0, 0.1933], ["Ge", "1d", 0.5, 0.5, 0.0986]], "relaxed_in": "r²SCAN", "starting_structure": "a calculated one from the Alexandria database"}, "values": {"unscreened_plasma_energy_of_free_electrons_eV": 2.84, "least_unscreened_plasma_energy_over_polarisations_eV": 1.38, "polarisation_of_plasmon_and_onset": "along b", "lowest_plasmon_eV": 7.24, "interband_onset_eV": null, "reflectance_percent": {"450 nm": 42, "550 nm": 44, "633 nm": 41, "650 nm": 42}, "permittivity_at_633_nm": {"ε1": 2.2, "ε2": 11}, "dip_in_reflectance": {"wavelength_nm": 410, "reflectance_percent": 37}, "interband_ε2": {"0.5 eV": 21, "0.75 eV": 18, "1 eV": 16, "1.25 eV": 13, "1.5 eV": 14, "2 eV": 10, "3 eV": 8.0, "5 eV": 5.4}, "colour_CIELAB": {"L*": 71, "a*": -4, "b*": 1, "C*": 4}, "sunlight_absorbed_by_an_opaque_piece_percent": 55, "daylight_through_a_10_nm_film_percent": 40, "width_of_hyperbolic_range_eV": 0.11, "absorption_of_a_small_sphere_in_water_um2_per_um3": {"400 to 700 nm": 18, "700 to 1350 nm": 7.0}, "mean_interband_ε2_from_800_to_2500_nm": 16}, "ground_state": {"method": "r²SCAN", "program": "dft", "energy_above_hull_meV_per_atom": 42, "magnetic_order": "none"}, "notes_on_the_results": {"notes": ["The free electrons' plasma energy is 2.84 eV (2.5 along a, 4.0 along b and 1.4 along c). The plasmon is given for light polarised along b, where the crystal conducts best. With the transitions between bands, the lowest plasmon lies at 7.24 eV, where that polarisation's ε₁ rises through zero and ε₂, with the free electrons' part, is 1.7. By axis, the lowest plasmons are: none under 8 eV (a zero at 0.85 eV is too damped) along a, 7.24 eV along b and 7.61 eV (a zero at 0.31 eV is too damped) along c.", "Up to 8 eV, the mean ε₂ of the transitions between bands has a local peak of 10 at 3.3 eV. For light polarised along b, the ε₂ of the transitions between bands is already over 1 at 0.3 eV, the lowest energy that is looked at, so no onset is given. A clear window, in which it stays under 1 just above the plasmon, is looked for only where the plasmon lies under 5 eV.", "At 633 nm, by axis, ε is 4.9 + 5.7i along a, −6.7 + 15i along b and 8.4 + 11i along c. Depending on the polarisation, it reflects 26% along a, 60% along b and 38% along c, a contrast of 33 points by the unrounded values.", "The absorption of a small sphere of it in water has no strong, clear peak between 0.5 and 5 eV, but rises to 82 μm² per μm³ by 5 eV. The sphere's plasmon needs ε₁ near −3.5 and a small ε₂.", "From 0.46 eV to 0.57 eV the crystal is hyperbolic: ε₁ is negative for one polarisation and positive for another, and in both larger in size than ε₂. The loss matters least at 0.52 eV, where ε is −17 + 12i along a, −38 + 55i along b and 13 + 11i along c. Its lower end is set by the positive ε₁, and just beyond it ε is 11 + 11i along c. Its upper end is set by the negative ε₁, and just beyond it ε is −11 + 12i along a."]}, "run_times": {"this_property": ["r²SCAN single point with independent-particle optics (8 atoms, 288 k-points, 144-point k-mesh for the optics, 151 bands, k·p interpolation between the k-points): 2.2 min on 4 vCPUs (AMD EPYC)."]}}